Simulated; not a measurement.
{"material": "AlN with Zn on 25% of the cation sites and Hf on 25% of the cation sites, stress-free", "series": ["AlN with 12 X on cation sites and 12 Hf on cation sites, in a cell of 48 formula units, stress-free: the element X changes", "AlN with 12 Zn on cation sites and 12 X on cation sites, in a cell of 48 formula units, stress-free: the element X changes", "AlN with n Zn on cation sites and n Hf on cation sites, in a cell of 48 formula units, stress-free: the number n changes"], "method": "Plane-wave PAW DFT in our DFT code, with static nuclei, in a neutral periodic cell of 48 formula units, Al24Zn12Hf12N48. Structures were searched with the learned potential PET-MAD, which also proposed the steps, and relaxed on r²SCAN+rVV10's forces at the k-point (¼, ¼, ¼). Values in r²SCAN, PBEsol and LDA are each relaxed again in that functional, on its own lattice, and HSE06's are single points on the r²SCAN+rVV10 structures. Energies, gaps and charges are taken on four k-points that include Γ, after a search for lower electronic states, which also tries spin in the main method, and in the others if the gap is narrow. A gap is between the last filled and the first empty level there, a defect's included. The smooth cutoff is centred at 570 eV, or 510 eV in HSE06. The cell's size and c/a are free, and it keeps its hexagonal or cubic shape. The cations are in one fixed quasi-random arrangement. Coordinations are Hoppe's effective ones, with their weighted bond lengths. The layered structure is the wurtzite's own cell, relaxed with each column's mean buckling held at zero, so it needn't be a minimum. Rock salt and zinc blende have a quasi-random arrangement of their own. Two cells' levels are lined up by the mean electrostatic potential at their N atoms. There is no vibrational, surface or interface energy.", "known_errors": ["The checks against measurements give mean differences, for r²SCAN+rVV10 unless another method is named. Our marks were set beforehand. A value's is in brackets, and changes between compositions or stresses have to be within 50% of their size, with 80% going the right way.", "The lattice constant a, against AlScN and GaScN films: 0.8% off on 13 values (mark 1%); the changes are 31% off; 9 of 9 go the right way. This met our marks.", "The ratio c/a, against AlScN, AlBN, GaScN and ZnMgO films: 0.9% off on 20 values (mark 1.5%); the changes are 33% off; 12 of 12 go the right way. This met our marks.", "The HSE06 gap, against AlScN, AlBN, AlYN and ZnMgO films: 12% off on 13 values (mark 10%); the changes are 39% off; 7 of 8 go the right way. This missed our marks.", "The dopant's share past which rock salt is lower than wurtzite, against where it first appears in films: 33% off on 4 values (mark 25%). This missed our marks. It's 49% against 35 to 40% in AlScN, 37% against 58% in ZnMgO, and 19% against 30% in AlCrN.", "Other dopants weren't checked, nor the effects of vacancies or strain.", "VASP's r²SCAN+rVV10 differs by 1% on 7 energies (of 339 meV per formula unit on average).", "In undoped crystals, on 33 energies (of 350 meV per formula unit on average), the differences from the RPA are 3% for r²SCAN+rVV10, 5% for r²SCAN, 9% for PBEsol, 6% for LDA and 4% for HSE06.", "A doped cell's stress-free phases are searched twice, the second time harder. So a lower form may remain.", "Another quasi-random arrangement of the dopants changed 36 energies between phases by 5% on average, and 27 meV per formula unit at most."], "energy_over_the_wurtzite_phase_meV_per_formula_unit": {"layered hexagonal (held flat)": {"r²SCAN+rVV10": 115.0, "r²SCAN": 124.7, "PBEsol": 89.6, "LDA": 88.4, "HSE06": 112.9, "methods_agree_on_the_sign": "yes"}, "rock salt": {"r²SCAN+rVV10": 185.6, "r²SCAN": 233.8, "PBEsol": 133.4, "LDA": 125.8, "HSE06": 198.2, "methods_agree_on_the_sign": "yes"}, "zinc blende": {"r²SCAN+rVV10": 52.3, "r²SCAN": 51.3, "PBEsol": 46.5, "LDA": 47.9, "HSE06": 60.9, "methods_agree_on_the_sign": "yes"}}, "lowest_of_these": {"r²SCAN+rVV10": "wurtzite", "r²SCAN": "wurtzite", "PBEsol": "wurtzite", "LDA": "wurtzite", "HSE06": "wurtzite"}, "changes": {"from": "AlN, stress-free", "the layered hexagonal (held flat) phase's energy over the wurtzite phase's, in meV per formula unit": {"r²SCAN+rVV10": -102.4, "r²SCAN": -102.7, "PBEsol": -95.1, "LDA": -92.8, "HSE06": -103.0, "methods_agree_on_the_sign": "yes"}, "the rock salt phase's energy over the wurtzite phase's, in meV per formula unit": {"r²SCAN+rVV10": -115.3, "r²SCAN": -108.4, "PBEsol": -75.3, "LDA": -68.2, "HSE06": -92.2, "methods_agree_on_the_sign": "yes"}, "the zinc blende phase's energy over the wurtzite phase's, in meV per formula unit": {"r²SCAN+rVV10": 4.4, "r²SCAN": 3.0, "PBEsol": 2.0, "LDA": 2.8, "HSE06": 8.6, "methods_agree_on_the_sign": "too close to tell"}, "the wurtzite phase's gap, in eV": {"r²SCAN+rVV10": -2.75, "r²SCAN": -2.73, "PBEsol": -2.32, "LDA": -2.67, "HSE06": -2.7, "methods_agree_on_the_sign": "yes"}, "the wurtzite phase's last filled and first empty levels, in eV": {"HSE06": [1.48, -1.23]}}, "phases": {"wurtzite": {"search": "PET-MAD relaxed 51 starts, of which 51 kept this phase, and r²SCAN+rVV10 refined 2.", "r²SCAN+rVV10": {"a_A": 3.277, "c_A": 5.056, "c_over_a": 1.543, "mean_u": 0.3924, "least_and_most_buckling_of_a_column_A": [0.32, 0.67], "volume_per_cation_site_A3": 23.51, "by_element": {"Al": {"coordination": 3.9, "bond_A": 1.9, "bader_charge_e": 2.5}, "Zn": {"coordination": 3.8, "bond_A": 2.037, "bader_charge_e": 1.09}, "Hf": {"coordination": 4.0, "bond_A": 2.052, "bader_charge_e": 2.33}, "N": {"coordination": 3.8, "bond_A": 1.961, "bader_charge_e": -2.1}}}, "r²SCAN": {"a_A": 3.281, "c_A": 5.076}, "PBEsol": {"a_A": 3.281, "c_A": 5.044}, "LDA": {"a_A": 3.255, "c_A": 4.991}, "gap_eV": {"r²SCAN+rVV10": 2.14, "r²SCAN": 2.17, "PBEsol": 1.79, "LDA": 1.75, "HSE06": 2.93}}, "layered hexagonal (held flat)": {"r²SCAN+rVV10": {"a_A": 3.446, "c_A": 4.388, "c_over_a": 1.273, "mean_u": 0.5, "least_and_most_buckling_of_a_column_A": [0.0, 0.0], "volume_per_cation_site_A3": 22.57, "by_element": {"Al": {"coordination": 4.3, "bond_A": 1.96, "bader_charge_e": 2.51}, "Zn": {"coordination": 4.2, "bond_A": 2.085, "bader_charge_e": 1.13}, "Hf": {"coordination": 4.6, "bond_A": 2.09, "bader_charge_e": 2.35}, "N": {"coordination": 4.3, "bond_A": 2.016, "bader_charge_e": -2.12}}}, "r²SCAN": {"a_A": 3.452, "c_A": 4.399}, "PBEsol": {"a_A": 3.451, "c_A": 4.381}, "LDA": {"a_A": 3.421, "c_A": 4.342}, "gap_eV": {"r²SCAN+rVV10": 1.34, "r²SCAN": 1.4, "PBEsol": 1.01, "LDA": 0.89, "HSE06": 2.09}, "last_filled_and_first_empty_levels'_shifts_from_the_wurtzite_phase_eV": {"HSE06": [0.53, -0.3]}}, "rock salt": {"search": "PET-MAD relaxed 51 starts, of which 51 kept this phase, and r²SCAN+rVV10 refined 2.", "r²SCAN+rVV10": {"a_A": 4.275, "volume_per_cation_site_A3": 19.53, "by_element": {"Al": {"coordination": 5.6, "bond_A": 2.06, "bader_charge_e": 2.52}, "Hf": {"coordination": 5.8, "bond_A": 2.159, "bader_charge_e": 2.41}, "Zn": {"coordination": 5.6, "bond_A": 2.185, "bader_charge_e": 1.17}, "N": {"coordination": 5.6, "bond_A": 2.111, "bader_charge_e": -2.15}}}, "r²SCAN": {"a_A": 4.283}, "PBEsol": {"a_A": 4.274}, "LDA": {"a_A": 4.238}, "gap_eV": {"r²SCAN+rVV10": 1.94, "r²SCAN": 1.99, "PBEsol": 1.52, "LDA": 1.46, "HSE06": 2.72}, "last_filled_and_first_empty_levels'_shifts_from_the_wurtzite_phase_eV": {"HSE06": [-0.08, -0.28]}}, "zinc blende": {"search": "PET-MAD relaxed 51 starts, of which 51 kept this phase, and r²SCAN+rVV10 refined 2.", "r²SCAN+rVV10": {"a_A": 4.558, "volume_per_cation_site_A3": 23.67, "by_element": {"Al": {"coordination": 3.9, "bond_A": 1.902, "bader_charge_e": 2.49}, "Hf": {"coordination": 4.0, "bond_A": 2.04, "bader_charge_e": 2.3}, "Zn": {"coordination": 3.9, "bond_A": 2.043, "bader_charge_e": 1.07}, "N": {"coordination": 3.8, "bond_A": 1.961, "bader_charge_e": -2.08}}}, "r²SCAN": {"a_A": 4.567}, "PBEsol": {"a_A": 4.559}, "LDA": {"a_A": 4.519}, "gap_eV": {"r²SCAN+rVV10": 1.69, "r²SCAN": 1.73, "PBEsol": 1.36, "LDA": 1.33, "HSE06": 2.37}, "last_filled_and_first_empty_levels'_shifts_from_the_wurtzite_phase_eV": {"HSE06": [-0.15, -0.71]}}}, "r²SCAN+rVV10_structure_of_the_wurtzite_phase": {"cell_A": [[9.83, 0.0, 0.0], [0.0, 11.351, 0.0], [0.0, 0.0, 10.112]], "fractional_positions": {"Al": "0.9965 0.0114 0.0081; 0.1631 0.2431 0.9999; 0.9980 0.0101 0.5023; 0.1593 0.2480 0.5044; 0.0025 0.1725 0.7509; 0.1686 0.4079 0.7460; 0.9977 0.6674 0.2580; 0.9952 0.4944 0.5143; 0.9932 0.6582 0.7460; 0.3284 0.1696 0.2539; 0.5037 0.4060 0.2521; 0.5013 0.2461 0.5131; 0.5016 0.9243 0.2551; 0.4996 0.9365 0.7542; 0.8368 0.2439 0.9901; 0.6715 0.0016 0.5010; 0.8372 0.2453 0.5114; 0.6710 0.1683 0.7490; 0.8287 0.4109 0.7488; 0.6653 0.4929 0.9950; 0.8414 0.9175 0.2603; 0.6715 0.4916 0.5114; 0.8343 0.7473 0.4997; 0.6811 0.6559 0.7587", "Zn": "0.0109 0.1611 0.2546; 0.1645 0.4023 0.2519; 0.1645 0.9343 0.2499; 0.1713 0.9362 0.7543; 0.3311 0.0079 0.0110; 0.3270 0.0150 0.4963; 0.3273 0.1610 0.7428; 0.4997 0.4170 0.7470; 0.3295 0.4871 0.0058; 0.3255 0.6562 0.7584; 0.6753 0.9988 0.0029; 0.8342 0.7587 0.0063", "Hf": "0.0005 0.4951 0.9876; 0.1501 0.7647 0.9848; 0.1604 0.7594 0.5099; 0.4947 0.2492 0.9766; 0.5059 0.7582 0.9681; 0.3295 0.6684 0.2212; 0.3314 0.4889 0.4829; 0.5044 0.7553 0.5203; 0.6681 0.1596 0.2443; 0.8397 0.4107 0.2531; 0.6694 0.6672 0.2412; 0.8374 0.9169 0.7451", "N": "0.9853 0.9981 0.1912; 0.1737 0.2428 0.1840; 0.9948 0.1700 0.4536; 0.1464 0.4123 0.4532; 0.9954 0.0164 0.6882; 0.1548 0.2537 0.6884; 0.9978 0.1705 0.9399; 0.1672 0.4035 0.9342; 0.9977 0.5115 0.1908; 0.1472 0.7461 0.1926; 0.9907 0.6574 0.4481; 0.1494 0.9245 0.4508; 0.9963 0.4941 0.7039; 0.1524 0.7450 0.7107; 0.9879 0.6635 0.9297; 0.1540 0.9359 0.9523; 0.3486 0.0087 0.2133; 0.4948 0.2504 0.1893; 0.3328 0.1918 0.4413; 0.5215 0.4065 0.4419; 0.3435 0.9906 0.6858; 0.5130 0.2453 0.6977; 0.3186 0.1714 0.9417; 0.5046 0.4255 0.9488; 0.3456 0.4925 0.2264; 0.5059 0.7651 0.1847; 0.3358 0.6739 0.4375; 0.5211 0.9143 0.4415; 0.3220 0.4948 0.6832; 0.5186 0.7524 0.7268; 0.3267 0.6676 0.9780; 0.5027 0.9304 0.9362; 0.6731 0.9854 0.2074; 0.8342 0.2487 0.1786; 0.6715 0.1661 0.4493; 0.8341 0.4122 0.4569; 0.6632 0.0074 0.6883; 0.8331 0.2507 0.6973; 0.6791 0.1676 0.9383; 0.8227 0.4075 0.9411; 0.6628 0.4903 0.1886; 0.8429 0.7540 0.2123; 0.6713 0.6581 0.4474; 0.8354 0.9140 0.4556; 0.6791 0.5029 0.6936; 0.8340 0.7367 0.6866; 0.6778 0.6528 0.9492; 0.8474 0.9221 0.9416"}}, "run_times": ["one phase's search with PET-MAD, and its r²SCAN+rVV10 relaxations in our DFT code (96 atoms): 183 s on 4 vCPUs (AMD EPYC).", "one phase's search with PET-MAD, and its r²SCAN+rVV10 relaxations in our DFT code, 5 runs (96 atoms): 149 to 217 s each on 8 vCPUs (AMD EPYC).", "one route's r²SCAN+rVV10 relaxations and elastic bands in our DFT code, with starts and steps from PET-MAD (96 atoms): 888 s on 8 vCPUs (AMD EPYC).", "r²SCAN+rVV10 single points in our DFT code, with a search for lower electronic states and Bader charges (96 atoms): 507 s on 16 vCPUs (AMD EPYC).", "the phases, bands and saddle relaxed again in r²SCAN, in our DFT code, with steps from PET-MAD (96 atoms): 859 s on 8 vCPUs (AMD EPYC).", "r²SCAN single points in our DFT code, with a search for lower electronic states (96 atoms): 227 s on 16 vCPUs (AMD EPYC).", "the phases, bands and saddle relaxed again in PBEsol, in our DFT code, with steps from PET-MAD (96 atoms): 801 s on 8 vCPUs (AMD EPYC).", "PBEsol single points in our DFT code, with a search for lower electronic states (96 atoms): 66 s on 16 vCPUs (AMD EPYC).", "the phases, bands and saddle relaxed again in LDA, in our DFT code, with steps from PET-MAD (96 atoms): 549 s on 8 vCPUs (AMD EPYC).", "LDA single points in our DFT code, with a search for lower electronic states (96 atoms): 74 s on 16 vCPUs (AMD EPYC).", "HSE06 single points in our DFT code, with a search for lower electronic states (96 atoms): 86 s on one H200."]}